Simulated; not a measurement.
{"formula": "MgCoFe4O8", "space_group": "R3m", "property": "orbital make-up of the electronic states", "method": {"name": "r²SCAN+U (U = 2.3 eV on Co and 2.5 eV on Fe), with Löwdin's projections of the states", "program": "our DFT code", "known_error": "In our tests on eleven compounds of Cr to Ni, VASP's U, which acts on other orbitals than our DFT code's, gave the d states 1 to 9 points more of the valence edge, in one made the lowest empty state another band's, and moved the d states' centre up by up to 0.4 eV and the anion's p down by up to 0.6 in the five where those were compared, while another choice of orbitals often changes a share by 10 to 60% of itself."}, "notes": ["Our DFT code projects the states on free atoms' orbitals, made orthogonal by Löwdin's method, and our own script averages over energy, so counts and shares are approximate.", "A shell's centre is the mean energy of the middle 80% of its filled states, over all its element's atoms, and its marks are the means around their 10% and 90% points. Its count includes its share of the bonds, so a formally empty shell has one too.", "What a shell has below the lowest energy that is counted, as in the 2s bands of N, O and F, is left out, so its count can be short.", "Energies are from the valence-band top, and states are counted down to −12 eV. A shell may have gaps between its marks, so its centre is a mean and needn't be a level. Weight in a distant band can pull a mark far out, and the centre too.", "The U lowers the filled states of the shell that it acts on and raises the empty ones, so these figures depend on its size.", "The shares of the highest filled and the lowest empty state are means over any states that are degenerate with them. Those within 0.3 eV can differ, since a flatter band nearby can outweigh that state.", "The rest of the states lies in shells that aren't named, such as most elements' outer s, or in no orbital, as between the atoms. Most metals' empty p shells aren't projected on, so their neighbours' counts and shares take in part of that weight.", "The remaining notes are on the crystal's structure and ground state.", "In our tests on oxides, the gap in r²SCAN with a U missed measured ones by 0.5 eV on average, and was about as often too wide as too narrow.", "r²SCAN+U can choose the wrong magnetic order, or give one to a crystal that really has none."], "caution": "The crystal's structure or ground state is in some doubt; see the notes after the results.", "values": {"filled_shells": {"Co 3d": {"electrons_per_atom": 7.2, "centre_eV": -2.79, "lower_mark_eV": -5.5, "upper_mark_eV": -0.5}, "Fe 3d": {"electrons_per_atom": 5.7, "centre_eV": -6.42, "lower_mark_eV": -7.8, "upper_mark_eV": -2.6}, "O 2p": {"electrons_per_atom": 5.2, "centre_eV": -3.72, "lower_mark_eV": -6.6, "upper_mark_eV": -1.5}}, "shares_within_0.3_eV_of_the_valence_band_top_percent": {"Co 3d": 46, "O 2p": 45, "Fe 3d": 8, "the rest": 1}, "shares_within_0.3_eV_of_the_conduction_band_bottom_percent": {"Fe 3d": 92, "O 2p": 5, "the rest": 2}, "shares_of_the_highest_filled_state_percent": {"O 2p": 51, "Co 3d": 41, "Fe 3d": 8, "the rest": 1}, "shares_of_the_lowest_empty_state_percent": {"Fe 3d": 95, "O 2p": 3, "the rest": 2}, "other_spins_edge_below_the_valence_band_top_eV": 0.78, "other_spins_edge_above_the_conduction_band_bottom_eV": 0.43, "top_and_bottom_have_opposite_spins": true}, "structure": {"cell": {"a": 5.946, "c": 14.593}, "sites": [["Mg", "3a", 0, 0, 0], ["Co", "3a", 0, 0, 0.3772], ["Fe", "3a", 0, 0, 0.6217], ["Fe", "9b", 0.1691, 0.8309, 0.8318], ["O", "3a", 0, 0, 0.2417], ["O", "3a", 0, 0, 0.7538], ["O", "9b", 0.1545, 0.8455, 0.0888], ["O", "9b", 0.1745, 0.8255, 0.5783]], "relaxed_in": "r²SCAN+U (U = 2.3 eV on Co and 2.5 eV on Fe)", "starting_structure": "a calculated one from the Materials Project"}, "ground_state": {"method": "r²SCAN+U", "program": "our DFT code", "energy_above_hull_meV_per_atom": 13, "magnetic_order": "ferrimagnetic"}, "notes_on_the_results": {"notes": ["The remaining notes are on the crystal's structure and ground state.", "The electrons with a U may settle in several states, and this is the lowest that a search found in this cell."]}, "run_times": {"this_property": ["Our DFT code, r²SCAN+U single point with density of states (14 atoms, 5×5×5 k-mesh, 12×12×12 k-mesh for the density of states, spin-polarised): 54 s on 16 vCPUs (AMD EPYC)."]}}